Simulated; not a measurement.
{"formula": "FePd2Au", "space_group": "P4/mmm", "property": "altermagnetism and spin splitting", "method": {"name": "r²SCAN", "program": "dft", "known_error": "Its classing of a given order agreed with a second analysis for all 137 antiferromagnets in our tests, so it is as sure as the calculated order and structure."}, "notes": ["The values leave out spin–orbit coupling.", "The remaining notes are on the crystal's structure and ground state.", "r²SCAN puts the magnetic metals Cr, Fe and Co too low in energy beside many of their compounds, so one that has been made can seem unstable, most of all where that element is among its competing phases.", "r²SCAN can give a metal moments that are too large, or that the real one lacks, and can choose the wrong order."], "structure": {"cell": {"a": 3.984, "c": 3.791}, "sites": [["Fe", "1a", 0, 0, 0], ["Pd", "2e", 0, 0.5, 0.5], ["Au", "1c", 0.5, 0.5, 0]], "relaxed_in": "r²SCAN", "starting_structure": "a calculated one from the Alexandria database"}, "values": {"is_altermagnet": false, "largest_spin_moment_within_a_sphere_μB": 3.57}, "ground_state": {"method": "r²SCAN", "program": "dft", "energy_above_hull_meV_per_atom": 23, "magnetic_order": "antiferromagnetic"}, "notes_on_the_results": {"notes": ["In the calculated order, spins are parallel out to 3.79 Å, and opposed in half of the Fe–Fe pairs at 3.98 Å and in half at 5.50 Å. The real crystal's pattern can be another.", "It isn't an altermagnet, since a translation takes one spin's atoms to the other's, which makes the two spins' bands the same at every k-point. None of the orders that were searched is one.", "The remaining notes are on the crystal's structure and ground state.", "The crystal lies 23 meV per atom above another structure of this formula, one from OQMD in space group P4/mmm too but with its atoms arranged differently."]}}